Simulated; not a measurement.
{"formula": "MnGaSe3", "space_group": "Cmc2_1", "property": "phonon spectrum", "method": {"name": "harmonic phonons by finite displacements in r²SCAN+rVV10", "program": "The DFT code for the forces and phonopy 4.13 for the dynamical matrices, with our own scripts for the force constants, their interpolation and the sums", "known_error": "In our tests on crystals that r²SCAN makes magnetic metals, the highest optical frequency at Γ, without any longitudinal shift, was typically 4% from the measured one and at worst 19% (12 crystals), but it gave a stable ferromagnet (hcp Co) a large imaginary mode in two programs. Those tests had phonopy's usual interpolation, and not this one, which hasn't been tested against measurement. It's least sure for the softest sound waves, which it can make too stiff or too soft, and so for the displacements, above all in layers, chains or molecules."}, "notes": ["The force constants are from frozen waves at 6 distinct wavevectors, on a superlattice that is at least 7 Å across. The softest waves were calculated again with more k-points.", "The electrons are smeared by 0.15 eV, which weakens any anomaly that comes from the Fermi surface.", "The sums over the modes are given whether or not the crystal survives to each temperature, and leave out anharmonicity, thermal expansion, the electrons' part and the spins' part.", "The k-points can move a metal's low modes far: in our tests a denser mesh raised one by half in one metal, and made a large imaginary one real in another.", "An instability that the Fermi surface causes between the calculated wavevectors could be missed, as could a weak one to a uniform strain.", "The Debye temperature is that of a Debye spectrum with the same mean frequency, and can lie far from the usual one, which rests on the sound waves.", "Wavevectors q are in the reciprocal axes of the conventional cell. After ≡ comes the shortest equivalent one.", "The remaining notes are on the crystal's structure and ground state.", "Without a U, r²SCAN+rVV10 can turn an insulating sulfide or selenide with moments into a metal, as r²SCAN did GaV₄S₈ in our tests, though most such metals had no gap in HSE06 either.", "r²SCAN+rVV10 can give a metal moments that are too large, or that the real one lacks, and can choose the wrong order."], "caution": "Some of these results are doubtful; see the notes after them.", "structure": {"cell": {"a": 3.783, "b": 19.388, "c": 6.225}, "sites": [["Mn", "4a", 0, 0.1688, 0], ["Ga", "4a", 0, 0.3809, 0.0689], ["Se", "4a", 0, 0.0625, 0.7319], ["Se", "4a", 0, 0.2724, 0.2723], ["Se", "4a", 0, 0.3931, 0.6911]], "relaxed_in": "r²SCAN+rVV10", "starting_structure": "a calculated one from the Alexandria database"}, "values": {"has_imaginary_modes": false, "highest_frequency_cm-1": 277, "optical_frequencies_at_gamma_cm-1": [44, 48, 60, 81, 84, 90, 90, 95, 116, 116, 119, 130, 155, 175, 180, 190, 193, 217, 219, 230, 230, 233, 233, 235, 247, 274, 276], "frequencies_at_zone_boundary_cm-1": {"q = (1, 0, 0) ≡ (0, 1, 0)": [14, 21, 33, 38, 43, 57, 79, 85, 87, 88, 105, 108, 117, 118, 130, 159, 174, 180, 189, 192, 217, 218, 228, 231, 233, 233, 236, 246, 274, 276], "q = (0, 0, 1/2)": [47, 47, 53, 53, 66, 66, 73, 73, 91, 91, 112, 112, 121, 121, 134, 134, 179, 179, 196, 196, 212, 212, 218, 218, 232, 232, 247, 247, 277, 277], "q = (1, 0, 1/2) ≡ (0, 1, 1/2)": [51, 51, 55, 55, 62, 62, 71, 71, 92, 92, 110, 110, 121, 121, 132, 132, 179, 179, 196, 196, 212, 212, 217, 217, 232, 232, 246, 246, 277, 277], "q = (1/2, 1/2, 0)": [65, 69, 77, 82, 87, 91, 99, 99, 108, 110, 112, 113, 126, 127, 140, 141, 180, 180, 190, 190, 203, 203, 213, 214, 242, 243, 245, 246, 273, 274], "q = (1/2, 1/2, 1/2)": [69, 69, 78, 78, 82, 82, 93, 93, 95, 95, 114, 114, 127, 127, 141, 141, 176, 176, 191, 191, 207, 207, 231, 231, 236, 236, 248, 248, 266, 266]}, "dispersion_cm-1": {"(ζ, 0, 0)": {"ζ = 0": [0, 0, 0, 44, 48, 60, 81, 84, 90, 90, 95, 116, 116, 119, 130, 155, 175, 180, 190, 193, 217, 219, 230, 230, 233, 233, 235, 247, 274, 276], "ζ = 1/2*": [65, 68, 77, 81, 89, 90, 99, 99, 108, 110, 112, 113, 126, 126, 140, 141, 179, 180, 190, 190, 203, 203, 213, 214, 242, 243, 245, 246, 273, 274], "ζ = 1": [14, 21, 33, 38, 43, 57, 79, 85, 87, 88, 105, 108, 117, 118, 130, 159, 174, 180, 189, 192, 217, 218, 228, 231, 233, 233, 236, 246, 274, 276]}, "(0, ζ, 0)": {"ζ = 0": [0, 0, 0, 44, 48, 60, 81, 84, 90, 90, 95, 116, 116, 119, 130, 155, 175, 180, 190, 193, 217, 219, 230, 230, 233, 233, 235, 247, 274, 276], "ζ = 1/2*": [10, 13, 21, 41, 45, 59, 80, 85, 89, 89, 98, 113, 117, 119, 130, 157, 174, 180, 189, 192, 217, 219, 228, 231, 233, 233, 236, 246, 274, 276], "ζ = 1": [14, 21, 33, 38, 43, 57, 79, 85, 87, 88, 105, 108, 117, 118, 130, 159, 174, 180, 189, 192, 217, 218, 228, 231, 233, 233, 236, 246, 274, 276]}, "(0, 0, ζ)": {"ζ = 0": [0, 0, 0, 44, 48, 60, 81, 84, 90, 90, 95, 116, 116, 119, 130, 155, 175, 180, 190, 193, 217, 219, 230, 230, 233, 233, 235, 247, 274, 276], "ζ = 1/4*": [24, 29, 53, 54, 61, 65, 74, 77, 79, 83, 111, 119, 119, 120, 127, 149, 178, 179, 192, 193, 217, 219, 221, 222, 232, 232, 241, 248, 275, 276], "ζ = 1/2": [47, 47, 53, 53, 66, 66, 73, 73, 91, 91, 112, 112, 121, 121, 134, 134, 179, 179, 196, 196, 212, 212, 218, 218, 232, 232, 247, 247, 277, 277]}}, "density_of_states": {"bin_width_cm-1": 20, "percent_of_modes": [0, 2, 6, 11, 12, 9, 11, 3, 6, 7, 8, 12, 6, 7]}, "mean_frequency_cm-1": 153, "mean_frequency_by_element_cm-1": {"Mn": 176, "Ga": 173, "Se": 139}, "debye_temperature_of_the_mean_frequency_K": 294, "widest_gap_cm-1": 18, "branch_groups": [{"branches": 16, "range_cm-1": [0, 159], "kinetic_energy_percent": {"Se": 73, "Ga": 17, "Mn": 10}}, {"branches": 4, "range_cm-1": [174, 196], "kinetic_energy_percent": {"Se": 56, "Mn": 39}}, {"branches": 8, "range_cm-1": [203, 248], "kinetic_energy_percent": {"Se": 41, "Mn": 34, "Ga": 25}}, {"branches": 2, "range_cm-1": [266, 277], "kinetic_energy_percent": {"Ga": 58, "Se": 40}}], "zero_point_energy_meV_per_atom": 28.5, "vibrational_free_energy_meV_per_atom": {"50 K": 28, "100 K": 23, "200 K": 1, "298 K": -31, "600 K": -174, "1000 K": -424}, "vibrational_entropy_J_per_K_mol_atoms": {"50 K": 4.7, "100 K": 13.5, "200 K": 27.2, "298 K": 36.4, "600 K": 53.3, "1000 K": 66.0}, "isochoric_heat_capacity_J_per_K_mol_atoms": {"50 K": 8.5, "100 K": 16.7, "200 K": 22.2, "298 K": 23.6, "600 K": 24.6, "1000 K": 24.8}, "isochoric_specific_heat_at_298_K_J_per_g_K": 0.327, "mean_on_site_force_constant_N_per_m": {"Mn": 112, "Ga": 153, "Se": 110}, "rms_displacement_along_one_axis_at_298_K_Å": {"Mn": 0.106, "Ga": 0.112, "Se": 0.11}, "rms_displacement_along_one_axis_at_0_K_Å": {"Mn": 0.047, "Ga": 0.045, "Se": 0.045}, "rms_displacement_by_axis_at_298_K_Å": {"Mn": {"a": 0.107, "b": 0.112, "c": 0.098}, "Ga": {"a": 0.105, "b": 0.13, "c": 0.098}, "Se": {"a": 0.108, "b": 0.117, "c": 0.106}}}, "ground_state": {"method": "r²SCAN+rVV10", "program": "dft", "energy_above_hull_meV_per_atom": 26, "magnetic_order": "ferromagnetic"}, "notes_on_the_results": {"notes": ["For the interpolation, each force constant is shared among its pair's periodic images, with weights that fall as the seventh power of their distance, and the shares are then adjusted to meet Born and Huang's conditions of rotational invariance and zero stress. That leaves the modes at the superlattice's own wavevectors as they were calculated.", "The zone's boundary is listed only where a wave doubles the cell. The softest mode there has 65% of its kinetic energy on Se, 20% on Ga and 16% on Mn, and moves the atoms mostly along c.", "The displacements are rough, since they rest on long waves that slide layers, chains or molecules past one another.", "The forces are those of its calculated ferromagnetic order at 0 K.", "The dispersion's lines are in the reciprocal axes of the conventional cell, and run from Γ up to the wave that doubles the primitive cell. A point with * is interpolated, which is least sure for the lowest branches, and can make a real mode imaginary, or an imaginary one real. On a superlattice under 10 Å across, a low mode with * can be off by half or more, as one was in our test of HfVGe."]}, "run_times": {"this_property": ["r²SCAN+rVV10 single point, 92 runs (spin-polarised): from 24 s (10 atoms, 288 k-points) to 9.2 min (20 atoms, 384 k-points) on 16 vCPUs, summing to 4.0 h.", "phonopy, phonon spectrum and thermal properties from given force constants (10 atoms): 2 s on 4 vCPUs (AMD EPYC).", "phonopy, phonon spectrum and thermal properties from given force constants (10 atoms): 2 s on 1 vCPU (Intel Xeon).", "phonopy, phonon density of states from given force constants (10 atoms): 1 s on 1 vCPU (Intel Xeon).", "phonopy, phonon dispersion from given force constants (10 atoms): 1 s on 1 vCPU (Intel Xeon).", "Together these used 64 vCPU-hours."]}}